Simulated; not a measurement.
{"formula": "K2U(BO3)2", "space_group": "R-3m", "property": "band gap", "method": {"name": "HSE06, without phonons or spin–orbit coupling", "program": "dft", "known_error": "We have no test on such magnets, and in our tests on four magnetic dioxides of actinides HSE06 missed the measured gap by 0.3 eV on average."}, "notes": ["The least direct gap is taken within one spin.", "Spin–orbit coupling, which is left out, splits a partly filled f shell, and may change this gap markedly.", "Coordinates of k are in the reciprocal axes of the conventional cell.", "The remaining notes are on the crystal's structure and ground state.", "The ground state's moments on uranium are the spins alone, without the orbital moments that spin–orbit coupling brings. The real moments on uranium, and their order, may be quite different, or they may vanish.", "r²SCAN+U can choose the wrong magnetic order, or give one to a crystal that really has none."], "caution": "The crystal's structure or ground state is in some doubt; see the notes after the results.", "values": {"band_gap_eV": 2.93, "gap_type": "indirect", "valence_top_at": "zone-boundary point k = (0.5, 0, 0.5)", "conduction_bottom_at": "zone-boundary point k = (0, 0, 1.5)", "least_direct_gap_eV": 3.09, "least_direct_gap_at": "zone-boundary point k = (0, 0, 1.5)", "band_gap_with_spin_orbit_eV": null, "sizes_of_the_largest_moments_within_atomic_spheres_μB": {"U": 1.68}}, "structure": {"cell": {"a": 5.481, "c": 18.057}, "sites": [["K", "6c", 0, 0, 0.2085], ["U", "3a", 0, 0, 0], ["B", "6c", 0, 0, 0.4094], ["O", "18h", 0.1452, 0.8548, 0.5906]], "relaxed_in": "r²SCAN+U (U = 1 eV on uranium)", "starting_structure": "a calculated one from the Alexandria database"}, "ground_state": {"method": "r²SCAN+U", "program": "dft", "energy_above_hull_meV_per_atom": 19, "band_gap_eV": 1.61, "band_gap_with_spin_orbit_eV": 1.55, "magnetic_order": "ferromagnetic", "kind_of_order_is_decided_in_this_method": false}, "notes_on_the_results": {"notes": ["Both edges belong to the majority spin.", "HSE06 with spin–orbit coupling isn't set up here for magnets. The change that the coupling makes in r²SCAN+U would leave a gap of 2.87 eV, but what it does to this partly filled shell there needn't hold in HSE06.", "The remaining notes are on the crystal's structure and ground state.", "The magnetic order is undecided, since the lowest states are too close to rank with confidence.", "The gap depends on the order: in r²SCAN+U and on the same k-points, another state, with opposed spins and no net moment, has a gap that is 0.23 eV wider.", "An order of the f orbitals strains the crystal by up to 0.4% and shifts atoms by up to 0.03 Å, which is averaged out in the structure that is given."]}, "run_times": {"this_property": ["HSE06 single point with band energies, 2 runs (11 atoms, 48 k-points, bands at 3 k-points, spin-polarised): 1.7 to 4.0 min each on 16 vCPUs (Intel Xeon).", "PBEsol+U single point, 2 runs (11 atoms, 18 k-points, spin-polarised): 7 to 14 s each on 4 vCPUs (Intel Xeon).", "PBEsol+U search for the lowest filling of the orbitals (11 atoms, 18 k-points, spin-polarised, light settings): 24 s on 4 vCPUs (Intel Xeon).", "Together these used 93 vCPU-minutes."]}}